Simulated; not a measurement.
{"formula": "RuSe2", "space_group": "Pa-3", "property": "point defect", "of": {"defect": "S on Se's site"}, "method": {"name": "HSE06 supercell at one k-point, with the atoms held where r²SCAN left them after a search in PBEsol, and corrected for its size", "program": "VASP 6.6.1, with our DFT code for the band gap and the permittivities, and pydefect 0.10.1 for the correction"}, "notes": ["VASP then ran HSE06 on one of the defect's structures and on the perfect cell, with the atoms held. Those are the states that were stable in r²SCAN or might become so, and the hybrid hasn't tested any other charge. The valence-band top is the perfect cell's highest level, moved by r²SCAN's step from its k-point to the true top, and the gap of 1.3 eV is HSE06's by our DFT code.", "An electron that might trap itself beside it wasn't sought. Only the nearest neighbours are listed, so longer bonds may be left out."], "values": {"host_band_gap_eV": 1.26, "stable_charges": [0], "transition_levels": []}, "structure": {"cell": {"a": 5.971}, "sites": [["Ru", "4a", 0, 0, 0], ["Se", "8c", 0.3803, 0.3803, 0.3803]], "relaxed_in": "r²SCAN", "starting_structure": "a measured one from the Crystallography Open Database"}, "ground_state": {"method": "r²SCAN", "program": "our DFT code", "energy_above_hull_meV_per_atom": 0, "magnetic_order": "none"}, "notes_on_the_results": {"notes": ["Charges from +2 to −2 were calculated, in a supercell of 48 atoms whose images lie 10.3 Å apart. There, at one mean-value k-point, away from Γ, VASP relaxed 15 defect structures with PBEsol, and then, with r²SCAN, the best at each charge that the defect held. A relaxation stops, often at its first step in the second functional, once it is predicted to gain under 4 meV more in the first or 8 meV in the second, and that gain is counted. One that runs out of steps may have up to 50 meV left. The size correction (after Kumagai and Oba) uses a static permittivity of 21.", "The defect is neutral at every Fermi level, with no level found in the gap. No positive state was found to be stable in the gap. No negative state was found to be stable in the gap.", "Counting from the valence-band top, the study from r²SCAN's energies, in the same gap, has no level in the gap.", "At a charge of 0, it has 1 Se at 2.41 Å and 3 Ru at 2.44 Å, where Se had 1 Se at 2.48 Å and 3 Ru at 2.49 Å.", "The remaining notes are on the crystal's structure and ground state.", "At its size, the gap in r²SCAN is typically 20 to 40% too narrow, by our tests, and can be under half the real one."], "on_the_method": {"known_error": "This sort of defect wasn't checked systematically, but donors' levels deeper than 0.1 eV were 0.3 eV from measured ones on average, and anion vacancies' 0.5 eV."}}, "run_times": {"this_property": ["Our DFT code, r²SCAN single point (12 atoms, 54 k-points): 4 s on 4 vCPUs (AMD EPYC).", "Our DFT code, HSE06 single point (12 atoms, 5×5×5 k-mesh): 40 s on 16 vCPUs (Intel Xeon).", "Our DFT code, r²SCAN single point with band energies (12 atoms, 5×5×5 k-mesh, bands at 4 k-points): 4 s on 4 vCPUs (AMD EPYC).", "Our DFT code, r²SCAN DFPT Γ-point phonons, permittivity and Born charges with their ground state (12 atoms, 108 k-points, further k-points of its own for the field's response): 57 s on 16 vCPUs (AMD EPYC).", "pydefect, finite-size charge corrections, 12 runs: 1 s each on 4 vCPUs (AMD EPYC), summing to 12 s.", "Its runs, timed or not, include those on the perfect crystal, and the semilocal search for the defect's structures."]}}